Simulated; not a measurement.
{"formula": "Cs2HI", "space_group": "R-3m", "property": "relaxed structure and formation energy", "method": {"name": "r²SCAN+rVV10", "program": "dft"}, "notes": ["A learned potential took the relaxation's first steps, and DFT finished it. No distortion of lower symmetry was looked for, except any that an order of spins or orbitals brings, so the crystal may be unstable against one.", "The values with spin–orbit coupling rest on a further run, with no atom moved. All the others leave it out.", "The hull is built from a list of measured and predicted phases of these elements, in the same method. Most of those were relaxed by a learned potential and then loosely by DFT, which in a few left the potential's cell as it was.", "The formation energy leaves out zero-point energy, which matters with so much hydrogen.", "The formation energy is relative to bcc Cs, H₂ molecules and solid I₂.", "Our list of phases has no other structure of this formula, so none was compared.", "The gap in r²SCAN+rVV10 is typically 20 to 30% too narrow, by our tests."], "structure": {"cell": {"a": 4.915, "c": 24.616}, "sites": [["Cs", "6c", 0, 0, 0.2673], ["H", "3a", 0, 0, 0], ["I", "3b", 0, 0, 0.5]], "relaxed_in": "r²SCAN+rVV10", "before_relaxation": {"source": "a calculated one from the Alexandria database", "space_group": "R-3m", "cell": {"a": 5.02, "c": 25.337}, "sites": [["Cs", "6c", 0, 0, 0.2648], ["H", "3a", 0, 0, 0], ["I", "3b", 0, 0, 0.5]]}}, "values": {"formation_energy_eV_per_atom": -0.995, "energy_above_hull_meV_per_atom": 56, "cohesive_energy_eV_per_atom": 2.33, "band_gap_eV": 3.27, "gap_is_direct": false, "least_direct_gap_eV": 3.34, "density_g_per_cm3": 3.81, "volume_Å3_per_atom": 42.92, "magnetic_order": "none", "formation_energy_with_spin_orbit_eV_per_atom": -0.989, "band_gap_with_spin_orbit_eV": 3.26, "least_direct_gap_with_spin_orbit_eV": 3.31, "dimensions_of_bonding": 3, "is_polar": false, "nearest_neighbours_Å": {"Cs–H": 3.27, "Cs–I": 3.77}, "neighbours": {"Cs": "3 H at 3.27 Å and 3 I at 3.77 Å [CsH₃I₃ octahedron, uneven bonds, angles 81 to 97°]", "H": "6 Cs at 3.27 Å", "I": "6 Cs at 3.77 Å"}, "lowest_mixture_of_other_formulas": [{"formula": "CsH", "space_group": "Pm-3m", "share_of_atoms": 0.5, "formation_energy_eV_per_atom": -0.3, "structure_is_from": "the Materials Project"}, {"formula": "CsI", "space_group": "Pm-3m", "share_of_atoms": 0.5, "formation_energy_eV_per_atom": -1.802, "structure_is_from": "the Materials Project"}], "energy_above_that_mixture_meV_per_atom": 56}, "notes_on_the_results": {"notes": ["The CsH in the mixture lies 7 meV per atom below a measured form, which is in space group Fm-3m (COD 9008622).", "The relaxed crystal is itself among the listed phases, one from Alexandria.", "No moments survive from a start with parallel spins.", "The band gap is indirect, from the zone-boundary point k = (0.5, 0, 0.5) to the zone-boundary point k = (0, 0, 1.5). The least direct gap lies at the zone-boundary point k = (0, 0, 1.5). Here k is in the reciprocal axes of the conventional cell."], "on_the_method": {"known_error": "On compounds with a large volume per atom in our tests, it missed measured formation enthalpies by 0.06 eV per atom and volumes by 1.7% on average. Its competing phases and elements may have used any of our builds. Put on one zero, their energies agreed within 0.13 meV per atom in nine of ten, but about one magnetic run in fifty ended in another state."}}, "run_times": {"relaxation_and_ground_state": ["The learned potential PET-MAD, first guess at the structure, which DFT may not use (4 atoms): 10 s on 4 vCPUs (AMD EPYC).", "r²SCAN+rVV10 single point, 2 runs (4 atoms): 5 s (32 k-points) and 8 s (64 k-points, spin-polarised) on 4 vCPUs (Intel Xeon).", "r²SCAN+rVV10 relaxation, 2 runs (4 atoms): 9 s (256 k-points, 2 steps) and 11 s (64 k-points, 7 steps) on 4 vCPUs (Intel Xeon).", "r²SCAN+rVV10 single point with band energies, 2 runs (4 atoms, 64 k-points): 5 s (bands at 20 k-points) and 7 s (bands at 56 k-points) on 4 vCPUs (Intel Xeon).", "r²SCAN+rVV10+SOC single point with band energies (4 atoms, 32 k-points, bands at 9 k-points): 10 s on 4 vCPUs (Intel Xeon).", "Together these used 4.3 vCPU-minutes."]}}